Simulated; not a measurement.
{"formula": "DyRuAsO", "space_group": "P4/nmm", "property": "orbital make-up of the electronic states", "method": {"name": "r²SCAN, with Löwdin's projections of the states", "program": "our DFT code", "known_error": "In our tests on 61 crystals, our DFT code and VASP agreed within 0.05 eV on a centre and 1 point on a share nine times in ten, but another choice of orbitals often changes a share by 10 to 60% of itself, and typically moves a centre by 0.1 eV, or by 0.3 for an early metal's d and 0.7 for a metal's p."}, "notes": ["Our DFT code projects the states on free atoms' orbitals, made orthogonal by Löwdin's method, and our own script averages over energy, so counts and shares are approximate.", "A shell's centre is the mean energy of the middle 80% of its filled states, over all its element's atoms, and its marks are the means around their 10% and 90% points. Its count includes its share of the bonds, so a formally empty shell has one too.", "What a shell has below the lowest energy that is counted, as in the 2s bands of N, O and F, is left out, so its count can be short.", "Energies are from the Fermi level, and states are counted down to −12 eV, or −17 for As 4s. A shell may have gaps between its marks, so its centre is a mean and needn't be a level. Weight in a distant band can pull a mark far out, and the centre too.", "Densities of states are of both spins, and are converged to about 5%, except beside narrow peaks and in dips. Those at the Fermi level are averaged over about 0.1 eV, so beside a steep edge they take in its tail.", "The rest of the states lies in shells that aren't named, such as most elements' outer s, or in no orbital, as between the atoms. Most metals' empty p shells aren't projected on, so their neighbours' counts and shares take in part of that weight.", "The d shell of Dy is wide enough to take in part of the neighbours' states, so its weight in the filled states and at the Fermi level can be too high.", "The remaining notes are on the crystal's structure and ground state.", "Dy is calculated as trivalent, with its 4f electrons held in the core, so their moment and levels are left out. Its PAW file is pslibrary's, regenerated with an added f projector that was set by agreement with VASP."], "structure": {"origin_choice": 2, "cell": {"a": 4.015, "c": 8.055}, "sites": [["Dy", "2c", 0.25, 0.25, 0.3708], ["Ru", "2a", 0.75, 0.25, 0], ["As", "2c", 0.25, 0.25, 0.8343], ["O", "2b", 0.75, 0.25, 0.5]], "relaxed_in": "r²SCAN", "starting_structure": "a measured one from the Crystallography Open Database"}, "values": {"filled_shells": {"Dy 5d": {"electrons_per_atom": 1.4, "centre_eV": -4.7, "lower_mark_eV": -7.0, "upper_mark_eV": -2.0}, "Ru 4d": {"electrons_per_atom": 7.5, "centre_eV": -2.46, "lower_mark_eV": -5.2, "upper_mark_eV": -0.6}, "As 4s": {"electrons_per_atom": 1.6, "centre_eV": -11.77, "lower_mark_eV": -12.4, "upper_mark_eV": -7.0}, "As 4p": {"electrons_per_atom": 3.5, "centre_eV": -4.06, "lower_mark_eV": -5.7, "upper_mark_eV": -1.5}, "O 2p": {"electrons_per_atom": 4.9, "centre_eV": -4.55, "lower_mark_eV": -5.7, "upper_mark_eV": -3.3}}, "states_at_the_fermi_level_per_eV_per_atom": 0.23, "mean_states_per_eV_per_atom_in_ranges_from_the_fermi_level": {"−1.5 to 0 eV": 0.6, "−0.3 to 0 eV": 0.26, "0 to 0.3 eV": 0.21, "0 to 1.5 eV": 0.18}, "shares_at_the_fermi_level_percent": {"Ru 4d": 76, "As 4p": 12, "Dy 5d": 6, "O 2p": 1, "the rest": 4}, "states_at_the_fermi_level_per_eV_per_atom_of_its_element": {"Dy 5d": 0.058, "Ru 4d": 0.71, "As 4s": 0.001, "As 4p": 0.11, "O 2p": 0.013}}, "ground_state": {"method": "r²SCAN", "program": "our DFT code", "energy_above_hull_meV_per_atom": 0, "magnetic_order_without_4f_moments": "none"}, "notes_on_the_results": {"notes": ["Within 1.5 eV of the Fermi level the density of states, per eV and atom and averaged over about 0.1 eV, is highest (0.97) at −1.05 eV. It stays above half of that from −1.53 to −0.43 eV, which reaches beyond those 1.5 eV. Within 1.5 eV of the Fermi level it is lowest (0.12) at +0.45 eV."]}, "run_times": {"this_property": ["Our DFT code, r²SCAN single point with density of states (8 atoms, 405 k-points, 2,048-point k-mesh for the density of states): 35 s on 4 vCPUs (AMD EPYC)."]}}